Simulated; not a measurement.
{"formula": "CdInAsS", "space_group": "R3m", "property": "lattice thermal conductivity", "of": {"temperature_K": 600}, "method": {"name": "the phonons' Boltzmann equation with three-phonon, four-phonon and isotope scattering, and wave-like tunnelling between branches, on forces from r²SCAN+rVV10", "program": "The DFT code, phono3py 4.13 and FourPhonon 1.3, with our own scripts for the force constants", "known_error": "In our test of r²SCAN near 300 K on 44 crystals that are bonded in three dimensions, it lay typically 13% above single crystals' measured values and 50% above polycrystals', and one in ten was off by a factor of 2."}, "notes": ["The crystal is taken as perfectly ordered, and any mixing of its elements on one kind of site, as in a solid solution, would usually lower the conductivity, and greatly if their masses differ widely.", "The conductivity is a mean over directions, for the perfect lattice as it is at 0 K, whether or not that survives to this temperature.", "The force constants were fitted to the forces in 150 randomly displaced supercells, with Born charges found by perturbation theory with r²SCAN.", "The strongest bonds set the cubic forces' share, which says little of a loosely held atom.", "The carriers' medians are weighted by the heat that each mode carries, and that of the free path needn't be the product of the other two. These medians follow whichever modes still carry the heat, so more scattering can raise them.", "Branches are counted from the lowest at each wavevector.", "The phonons' mesh has 3,249 wavevectors, and a listed mode's share of the heat is that of all its equivalent wavevectors together. The modes nearest Γ also stand for the longer waves that the mesh misses, so their shares, and those of the lowest frequencies, depend on the mesh. The four-phonon rates are sampled at random, so the lifetime and share of a mode that is scattered mostly that way can be far off.", "Tunnelling between branches is in the conductivity, and is left out of the shares of the heat and of the medians.", "The grains' walls are taken to scatter every phonon. The values by axis within one grain have the bulk crystal's tunnelling.", "Wavevectors q are in the reciprocal axes of the conventional cell."], "caution": "Some of these results are doubtful; see the notes after them.", "structure": {"cell": {"a": 4.232, "c": 20.628}, "sites": [["Cd", "3a", 0, 0, 0], ["In", "3a", 0, 0, 0.4981], ["As", "3a", 0, 0, 0.8733], ["S", "3a", 0, 0, 0.3753]], "relaxed_in": "r²SCAN+rVV10", "starting_structure": "a calculated one, made by putting other elements into a structure from the Materials Project or the Crystallography Open Database and relaxing it with the learned potential PET-OMat"}, "values": {"conductivity_W_per_m_K": 4.8, "conductivity_by_axis_W_per_m_K": {"a": 4.9, "b": 4.9, "c": 4.7}, "isotopically_pure_conductivity_W_per_m_K": 4.9, "conductivity_in_100_nm_grains_W_per_m_K": 2.8, "conductivity_by_axis_within_one_100_nm_grain_W_per_m_K": {"a": 3.0, "b": 3.0, "c": 2.6}, "frequency_below_which_heat_is_carried_in_100_nm_grains_cm-1": {"50%": 46, "90%": 98}, "percent_of_heat_by_the_lowest_three_branches_in_100_nm_grains": 65, "lattice_thermal_diffusivity_mm2_per_s": 3.2, "isochoric_heat_capacity_MJ_per_m3_K": 1.53, "heat_carriers": {"median_free_path_nm": 66, "median_speed_km_per_s": 2.0, "median_lifetime_ps": 29, "percent_of_heat_capacity_that_carries_half_the_heat": 1.2}, "frequency_below_which_heat_is_carried_cm-1": {"50%": 35, "90%": 77}, "percent_of_heat_by_frequency_cm-1": {"0 to 20": 19, "20 to 40": 38, "40 to 60": 24, "60 to 80": 9, "80 to 100": 4, "100 to 120": 2, "over 120": 4}, "percent_of_heat_by_branch": {"1": 28, "2": 33, "3": 15, "4": 6, "5": 15, "6": 2, "7 to 12": 1}, "modes_that_carry_the_most_heat": [{"branch": 2, "at": "q = (1/19, 0, 0)", "equivalent_wavevectors": 6, "frequency_cm-1": 10, "speed_km_per_s": 2.2, "lifetime_ps": 420, "percent_of_heat": 5.1}, {"branch": 3, "at": "q = (1/19, 0, 0)", "equivalent_wavevectors": 6, "frequency_cm-1": 21, "speed_km_per_s": 4.5, "lifetime_ps": 72, "percent_of_heat": 3.6}, {"branch": 1, "at": "q = (1/19, 0, 0)", "equivalent_wavevectors": 6, "frequency_cm-1": 9, "speed_km_per_s": 2.1, "lifetime_ps": 240, "percent_of_heat": 2.7}, {"branch": 2, "at": "q = (1/19, 0, 1/3)", "equivalent_wavevectors": 6, "frequency_cm-1": 17, "speed_km_per_s": 2.2, "lifetime_ps": 160, "percent_of_heat": 1.9}, {"branch": 1, "at": "q = (1/19, 0, 1/3)", "equivalent_wavevectors": 6, "frequency_cm-1": 16, "speed_km_per_s": 2.1, "lifetime_ps": 180, "percent_of_heat": 1.9}, {"branch": 2, "at": "q = (0, 1/19, 1/3)", "equivalent_wavevectors": 6, "frequency_cm-1": 18, "speed_km_per_s": 2.7, "lifetime_ps": 110, "percent_of_heat": 1.9}, {"branch": 1, "at": "q = (1/19, 1/19, 1/3)", "equivalent_wavevectors": 12, "frequency_cm-1": 20, "speed_km_per_s": 2.0, "lifetime_ps": 110, "percent_of_heat": 1.6}, {"branch": 3, "at": "q = (0, 0, 1/3)", "equivalent_wavevectors": 2, "frequency_cm-1": 24, "speed_km_per_s": 4.4, "lifetime_ps": 69, "percent_of_heat": 1.5}], "heat_capacity_weighted_anharmonic_linewidth_percent_of_frequency": 2.8, "that_linewidth_without_four_phonon_scattering_percent": 1.6, "cubic_forces_at_classical_thermal_displacements_percent_of_harmonic": 28, "four_phonon_percent_of_heat_carrying_phonons_scattering": 42, "tunnelling_percent_of_conductivity": 2}, "ground_state": {"method": "r²SCAN+rVV10", "program": "dft", "energy_above_hull_meV_per_atom": 20, "magnetic_order": "none"}, "notes_on_the_results": {"notes": ["The conductivity would be 100% higher without four-phonon scattering, and 1% lower in the relaxation-time approximation. The rise without four-phonon scattering is more than those collisions' share suggests, partly since it rests on modes with little other scattering, which are sampled coarsely.", "Our own correction for the longest sound waves, which phono3py's mesh samples poorly, gives 10% of the conductivity.", "By the fitted force constants, the lowest optical mode at Γ is 40 cm⁻¹, moving the atoms mostly perpendicular to c, with 48% of its kinetic energy on Cd, 27% on In and 16% on As; and the lowest mode of the waves that double the cell, at q = (0, 0, 3/2), is 31 cm⁻¹, moving the atoms mostly perpendicular to c, with 56% of its kinetic energy on In and 33% on As. Under 40 cm⁻¹ the fit can be off by tens of cm⁻¹, and can hide a weak instability.", "A separate calculation of its harmonic spectrum, by frozen waves, found no imaginary mode at its own wavevectors.", "The remaining notes are on the crystal's structure and ground state.", "At its size, the gap in r²SCAN+rVV10 is typically 20 to 40% too narrow, by our tests, and can be under half the real one."]}, "run_times": {"this_property": ["Drawing of randomly displaced supercells: 1 s on 4 vCPUs (AMD EPYC).", "r²SCAN+rVV10 single point, 117 runs: from 6 s (16 atoms, 2×2×2 k-mesh) to 2.2 min (32 atoms, 24 k-points) on 4 vCPUs, summing to 47 min.", "r²SCAN+rVV10 single point, 37 runs: from 6 s (20 atoms, 18 k-points) to 22 s (28 atoms, 12 k-points) on 16 vCPUs, summing to 6.7 min.", "r²SCAN DFPT permittivity and Born charges with their ground state (4 atoms, 392 k-points, further k-points of its own for the field's response): 1.8 min on 4 vCPUs (Intel Xeon 6975P-C).", "phono3py and FourPhonon, phonon Boltzmann transport with three-phonon scattering and randomly sampled four-phonon processes, after a fit of force constants to given forces (4 atoms, 3,249 three-phonon q-points): 2.7 min on 16 vCPUs (AMD EPYC).", "Together these used 5.8 vCPU-hours."]}}